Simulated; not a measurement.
{"formula": "Li3Co(BO3)2", "space_group": "P-1", "property": "electric field gradients and quadrupole couplings", "method": {"name": "r²SCAN+U (U = 2.3 eV on Co)", "program": "dft", "known_error": "In our tests on 74 crystals, none a known magnet or with a U, 83 quadrupole couplings lay typically 10% from the measured ones, but small ones can be far off, and in four salts with nearly degenerate d orbitals Fe's Mössbauer splittings were mostly 1.6 to 3 times too large."}, "notes": ["The gradients are for atoms at rest. Vzz is the tensor's principal value of largest size. A coupling is the size of eQVzz/h, for the isotope's tabulated quadrupole moment Q (Stone, IAEA, INDC(NDS)-0833, 2021). A site's number counts its element's sites in the structure's order.", "The gradients are those of the magnetic state, whose order, uneven filling of the orbitals or slight distortion can give a site a gradient or an asymmetry that the structure's symmetry forbids. Where it makes a site's atoms differ, the largest is given. An NQR line leaves out the hyperfine field of that order, which would split it.", "The remaining notes are on the crystal's structure and ground state.", "In our tests on oxides, the gap in r²SCAN with a U missed measured ones by 0.5 eV on average, and was about as often too wide as too narrow.", "r²SCAN+U can choose the wrong magnetic order, or give one to a crystal that really has none."], "caution": "Some of these results are doubtful; see the notes after them.", "values": {"sites": {"Li1": {"Vzz_1e21_V_per_m2": -0.072, "asymmetry": 0.99, "isotope": "7Li", "quadrupole_coupling_size_MHz": 0.07, "highest_NQR_line_MHz": 0.04}, "Li2": {"Vzz_1e21_V_per_m2": -0.179, "asymmetry": 0.58, "isotope": "7Li", "quadrupole_coupling_size_MHz": 0.173, "highest_NQR_line_MHz": 0.091}, "Li3": {"Vzz_1e21_V_per_m2": -0.106, "asymmetry": 0.65, "isotope": "7Li", "quadrupole_coupling_size_MHz": 0.103, "highest_NQR_line_MHz": 0.055}, "Co": {"Vzz_1e21_V_per_m2": 15.2, "asymmetry": 0.35, "isotope": "59Co", "quadrupole_coupling_size_MHz": 155, "highest_NQR_line_MHz": 32.8}, "B1": {"Vzz_1e21_V_per_m2": 2.6, "asymmetry": 0.39, "Vzz_axis": "at 89° to its shortest bond (to O)", "isotope": "11B", "quadrupole_coupling_size_MHz": 2.55, "highest_NQR_line_MHz": 1.31}, "B2": {"Vzz_1e21_V_per_m2": 2.74, "asymmetry": 0.36, "Vzz_axis": "at 89° to its shortest bond (to O)", "isotope": "11B", "quadrupole_coupling_size_MHz": 2.69, "highest_NQR_line_MHz": 1.37}, "O1": {"Vzz_1e21_V_per_m2": 6.06, "asymmetry": 0.42, "isotope": "17O", "quadrupole_coupling_size_MHz": 3.75, "highest_NQR_line_MHz": 1.09}, "O2": {"Vzz_1e21_V_per_m2": -6.34, "asymmetry": 0.59, "isotope": "17O", "quadrupole_coupling_size_MHz": 3.92, "highest_NQR_line_MHz": 1.11}, "O3": {"Vzz_1e21_V_per_m2": 5.82, "asymmetry": 0.19, "isotope": "17O", "quadrupole_coupling_size_MHz": 3.6, "highest_NQR_line_MHz": 1.07}, "O4": {"Vzz_1e21_V_per_m2": 5.58, "asymmetry": 0.41, "isotope": "17O", "quadrupole_coupling_size_MHz": 3.46, "highest_NQR_line_MHz": 1.01}, "O5": {"Vzz_1e21_V_per_m2": -5.91, "asymmetry": 0.63, "isotope": "17O", "quadrupole_coupling_size_MHz": 3.66, "highest_NQR_line_MHz": 1.03}, "O6": {"Vzz_1e21_V_per_m2": -8.0, "asymmetry": 0.66, "isotope": "17O", "quadrupole_coupling_size_MHz": 4.95, "highest_NQR_line_MHz": 1.39}}}, "structure": {"cell": {"a": 4.976, "b": 6.197, "c": 7.831, "alpha": 75.05, "beta": 89.27, "gamma": 89.04}, "sites": [["Li", "2i", 0.161, 0.2564, 0.3977], ["Li", "2i", 0.1792, 0.9623, 0.7405], ["Li", "2i", 0.3226, 0.0967, 0.0759], ["Co", "2i", 0.3526, 0.4477, 0.7369], ["B", "2i", 0.166, 0.6753, 0.093], ["B", "2i", 0.3422, 0.831, 0.4278], ["O", "2i", 0.1147, 0.3203, 0.9101], ["O", "2i", 0.1991, 0.9897, 0.3152], ["O", "2i", 0.2346, 0.7242, 0.5938], ["O", "2i", 0.2852, 0.5125, 0.2279], ["O", "2i", 0.3072, 0.8271, 0.9737], ["O", "2i", 0.3908, 0.2242, 0.6058]], "relaxed_in": "r²SCAN+U (U = 2.3 eV on Co)", "starting_structure": "a calculated one from the Alexandria database"}, "ground_state": {"method": "r²SCAN+U", "program": "dft", "energy_above_hull_meV_per_atom": 75, "magnetic_order": "antiferromagnetic"}, "notes_on_the_results": {"notes": ["By Löwdin's projections, B1's p orbital along the axis of Vzz holds 0.55 electrons, and the two across it 0.64 each on average; B2's p orbital along the axis of Vzz holds 0.55 electrons, and the two across it 0.64 each on average. These counts move charge from anions to cations, so they compare only between sites with like neighbours, and to about 0.03 electron. In our tests an imbalance of under 0.2 electron followed the gradient poorly.", "Where the asymmetry is near 1, Vzz's sign and axis say little.", "The remaining notes are on the crystal's structure and ground state.", "The electrons with a U may settle in several states, and this is the lowest that a search found in this cell."]}, "run_times": {"this_property": ["r²SCAN+U single point with electric field gradients (48 atoms, 96 k-points, spin-polarised): 3.0 min on 16 vCPUs (Intel Xeon).", "r²SCAN+U single point (48 atoms, 96 k-points, spin-polarised): 3.0 min on 16 vCPUs (Intel Xeon).", "Together these used 96 vCPU-minutes."]}}